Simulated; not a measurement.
{"material": "amorphous Si₆₆Y₂₇Mg₇ oxynitride with 30% N", "family": "silicate glasses and oxynitrides", "design": {"base": "Si", "second": "Mg", "second_percent": 7, "third": "Y", "third_percent": 27, "fourth": null, "fourth_percent": 0, "nitrogen": 30}, "nominal_atomic_percent": {"Mg": 2.73, "N": 18.29, "O": 42.67, "Si": 25.77, "Y": 10.54}, "method": "One cell of this glass, which learned potentials quenched from the melt and DFT then relaxed. One cell's values scatter about the glass's. Springs kept the hot anions from pairing. So fast a quench leaves more disorder than a real glass has, and the composition may really crystallise or unmix. VASP then calculated the cells in r²SCAN+rVV10 at one k-point, without spin. A cell counts as relaxed if no force is over 0.15 eV/Å. A learned potential proposes how the ions follow a strain or a field, and directions in which it slides are pinned. That can leave one cell's modulus a fifth too high. The moduli are Voigt's averages, an upper bound. Neighbours are counted within 1.32 times the cation's usual distance to its three nearest anions, and their means are over the cations. The mean bond length averages each kind of bond's median. The formation energy is from the elements' crystals and molecules, whose runs had their own cutoff and k-meshes, with no correction. The electrons' responses are plain r²SCAN's. The spectrum is of independent electrons on a finer mesh, with the empty bands raised by HSE06's shift. Tauc's line is fitted where α is 30,000 to 200,000 per cm, and no gap is given where it ends well below the cells' lowest transitions. The index is at 633 nm, from ε∞ in a finite field, with that spectrum's dispersion.", "check_against_measurements": {"summary": "Against measurements on dense films and bulk glasses of oxides and oxynitrides, this method's mean error, and its root-mean-square error in a change, were: density 1% low and 5% (45 cases); Young's modulus 18% low and 21% (29 cases); index 1% high and 3% (34 cases); dielectric constant κ 3% low and 37% (76 cases); Tauc gap 13% low and 23% (31 cases, and 1 with no value). Over amorphous materials of all sorts, they were 1% high and 2% for 50 bond lengths, and 1% high and 13% for 53 coordination numbers. No formation energy or thermal conductivity was compared.", "properties": {"density": {"bar": "met", "least_change_taken_as_resolved": "12%"}, "Young's modulus": {"bar": "missed, with an error in a change of 21% (23% among films), against a bar of 11% and 64% for predicting no change", "least_change_taken_as_resolved": "26%"}, "refractive index": {"bar": "missed, with an error in a change of 4.1% among films, against a bar of 3.5% and 19% for predicting no change", "least_change_taken_as_resolved": "7%"}, "dielectric constant κ": {"bar": "missed, with an error in a change of 37% (45% among films), against a bar of 15% and 90% for predicting no change", "least_change_taken_as_resolved": "45%"}, "Tauc gap": {"bar": "missed, with an error in a change of 23%, against a bar of 9% and 39% for predicting no change", "least_change_taken_as_resolved": "26%"}, "mean bond length": {"bar": "missed, with an error in a change of 2.7% among films, against a bar of 2% and 22% for predicting no change", "least_change_taken_as_resolved": "4%"}, "mean coordination number": {"bar": "missed, with an error in a change of 13% (15% among films), against a bar of 10% and 69% for predicting no change", "least_change_taken_as_resolved": "17%"}}}, "atoms_in_the_cell": {"Mg": 3, "N": 19, "O": 43, "Si": 26, "Y": 11}, "density_g_per_cm3": 3.464, "youngs_modulus_gpa": 116.545, "mean_coordination": 4.725, "mean_bond_length_angstrom": 1.963, "formation_energy_ev_per_atom": -2.618, "static_dielectric_constant": 9.253, "refractive_index": 1.811, "tauc_gap_ev": 5.284, "bulk_modulus_gpa": 79.589, "shear_modulus_gpa": 46.397, "electronic_dielectric_constant": 3.206, "hse06_gap_between_levels_at_gamma_ev": 4.872, "failures": [], "structure_from_the_learned_potential": {"cubic_cell_side_angstrom": 10.956, "positions_angstrom": {"Mg": [[10.023, 6.949, 4.462], [10.731, 6.767, 8.871], [3.926, 0.243, 10.702]], "N": [[7.138, 0.75, 3.158], [4.186, 8.649, 3.929], [0.464, 8.793, 9.376], [2.363, 10.474, 2.952], [10.716, 2.244, 10.37], [6.433, 2.679, 7.929], [8.445, 1.421, 1.145], [9.822, 10.586, 10.548], [4.616, 2.609, 6.13], [2.358, 2.314, 9.406], [4.849, 10.433, 1.547], [6.514, 9.611, 5.18], [4.594, 0.525, 4.228], [7.501, 9.583, 1.036], [6.767, 4.804, 6.177], [2.205, 1.315, 5.468], [10.241, 0.576, 5.189], [3.126, 3.194, 3.689], [4.131, 9.061, 6.744]], "O": [[8.769, 7.216, 8.797], [8.847, 3.345, 5.351], [1.981, 7.74, 2.632], [1.013, 6.734, 7.361], [0.252, 2.647, 3.804], [8.887, 6.195, 5.883], [2.568, 7.171, 5.232], [6.05, 5.903, 9.952], [7.014, 3.424, 10.571], [0.283, 2.64, 6.539], [9.344, 9.817, 7.744], [10.627, 5.052, 9.937], [0.359, 0.565, 8.351], [0.506, 9.134, 1.215], [9.45, 10.455, 2.842], [0.569, 5.689, 4.84], [5.829, 1.141, 10.266], [0.439, 9.214, 3.975], [6.78, 6.32, 3.578], [4.764, 5.121, 4.789], [1.048, 9.48, 6.927], [5.883, 7.24, 5.878], [4.064, 4.293, 10.462], [5.434, 7.714, 1.188], [1.689, 3.882, 0.546], [4.629, 4.715, 7.969], [8.328, 1.494, 9.313], [4.005, 9.696, 9.344], [3.488, 6.618, 9.341], [6.908, 1.147, 5.813], [2.452, 4.762, 6.403], [1.568, 0.04, 10.617], [10.142, 6.037, 2.771], [3.31, 5.787, 2.962], [8.933, 4.154, 7.736], [3.735, 2.02, 0.752], [9.269, 8.788, 4.988], [5.289, 4.054, 2.313], [8.097, 4.158, 2.57], [6.532, 9.209, 8.323], [8.428, 5.893, 0.685], [5.032, 0.38, 7.676], [10.338, 3.993, 1.396]], "Si": [[1.038, 1.309, 9.68], [10.005, 10.075, 4.336], [9.195, 5.121, 1.887], [3.622, 1.946, 4.709], [5.156, 8.668, 5.407], [5.742, 1.531, 6.879], [0.552, 1.754, 5.163], [10.939, 9.884, 8.071], [4.004, 10.299, 3.004], [1.338, 9.238, 2.578], [5.581, 3.898, 6.968], [9.33, 1.223, 10.687], [3.009, 3.11, 10.782], [0.341, 9.832, 10.738], [8.477, 4.66, 6.25], [8.123, 10.894, 1.966], [6.803, 2.196, 9.539], [4.19, 4.429, 3.439], [6.18, 5.891, 4.977], [1.602, 6.029, 6.028], [3.116, 7.291, 3.681], [0.134, 3.842, 10.888], [5.011, 9.754, 8.063], [6.349, 0.184, 4.534], [5.919, 9.194, 1.287], [4.574, 5.475, 9.442]], "Y": [[2.375, 10.0, 5.362], [8.128, 5.223, 9.531], [6.346, 5.788, 1.467], [8.995, 2.328, 3.369], [5.95, 2.036, 1.409], [2.552, 8.188, 8.337], [7.961, 8.294, 6.609], [9.258, 1.891, 7.087], [2.404, 2.9, 7.228], [8.258, 9.132, 9.783], [1.136, 4.477, 3.057]]}}, "structure_relaxed_by_dft": {"cubic_cell_side_angstrom": 10.945, "positions_angstrom": {"Mg": [[10.011, 6.939, 4.463], [10.718, 6.766, 8.853], [3.929, 0.249, 10.693]], "N": [[7.146, 0.743, 3.162], [4.191, 8.647, 3.922], [0.454, 8.798, 9.356], [2.363, 10.465, 2.915], [10.707, 2.253, 10.367], [6.412, 2.68, 7.927], [8.429, 1.418, 1.148], [9.821, 10.589, 10.544], [4.609, 2.606, 6.111], [2.362, 2.328, 9.407], [4.865, 10.428, 1.542], [6.518, 9.595, 5.172], [4.589, 0.517, 4.218], [7.502, 9.559, 1.04], [6.762, 4.801, 6.185], [2.2, 1.3, 5.458], [10.239, 0.569, 5.186], [3.099, 3.195, 3.697], [4.135, 9.043, 6.743]], "O": [[8.756, 7.221, 8.763], [8.833, 3.33, 5.346], [1.98, 7.722, 2.639], [1.004, 6.754, 7.341], [0.257, 2.65, 3.802], [8.884, 6.176, 5.88], [2.585, 7.161, 5.232], [6.042, 5.921, 9.916], [7.015, 3.435, 10.561], [0.278, 2.638, 6.53], [9.336, 9.848, 7.727], [10.621, 5.06, 9.929], [0.369, 0.581, 8.342], [0.506, 9.1, 1.202], [9.451, 10.423, 2.838], [0.576, 5.692, 4.827], [5.826, 1.136, 10.256], [0.45, 9.205, 3.972], [6.75, 6.302, 3.564], [4.756, 5.094, 4.808], [1.06, 9.489, 6.913], [5.88, 7.229, 5.875], [4.08, 4.302, 10.484], [5.418, 7.696, 1.187], [1.693, 3.89, 0.556], [4.607, 4.703, 7.969], [8.318, 1.487, 9.304], [4.007, 9.69, 9.346], [3.456, 6.606, 9.338], [6.906, 1.139, 5.815], [2.447, 4.766, 6.419], [1.566, 0.045, 10.614], [10.115, 6.042, 2.77], [3.331, 5.783, 2.956], [8.922, 4.129, 7.74], [3.737, 2.014, 0.761], [9.272, 8.77, 4.998], [5.289, 4.021, 2.34], [8.073, 4.151, 2.552], [6.533, 9.217, 8.317], [8.4, 5.903, 0.679], [5.018, 0.383, 7.665], [10.318, 4.004, 1.391]], "Si": [[1.041, 1.321, 9.68], [10.003, 10.058, 4.337], [9.169, 5.128, 1.881], [3.611, 1.935, 4.695], [5.159, 8.66, 5.403], [5.731, 1.535, 6.872], [0.555, 1.748, 5.156], [10.936, 9.893, 8.052], [4.002, 10.289, 2.986], [1.338, 9.222, 2.564], [5.556, 3.899, 6.952], [9.32, 1.232, 10.683], [3.017, 3.113, 10.785], [0.341, 9.822, 10.727], [8.47, 4.641, 6.252], [8.122, 10.873, 1.967], [6.795, 2.2, 9.531], [4.179, 4.414, 3.451], [6.173, 5.879, 4.979], [1.604, 6.034, 6.022], [3.128, 7.285, 3.678], [0.139, 3.848, 10.879], [5.007, 9.749, 8.055], [6.349, 0.178, 4.532], [5.919, 9.173, 1.284], [4.56, 5.473, 9.434]], "Y": [[2.379, 9.98, 5.336], [8.114, 5.224, 9.512], [6.311, 5.752, 1.447], [8.99, 2.334, 3.358], [5.948, 2.021, 1.422], [2.554, 8.186, 8.334], [7.96, 8.273, 6.618], [9.253, 1.858, 7.084], [2.392, 2.899, 7.226], [8.256, 9.14, 9.771], [1.126, 4.482, 3.04]]}}, "run_times": ["melt and quench on the learned potential PET-MAD-S 1.6 (with VASP's single points, to correct its pressure), 6 runs (100 to 105 atoms): 8,613 to 8,938 s each on 4 vCPUs (AMD EPYC).", "r²SCAN+rVV10 relaxation in VASP, 6 runs (100 to 105 atoms): 215 to 1,103 s each on 16 vCPUs (AMD EPYC, Intel Xeon).", "r²SCAN response to a field in VASP, 4 runs (100 to 103 atoms): 1,308 to 2,263 s each on 16 vCPUs (AMD EPYC).", "r²SCAN+rVV10 force constants in VASP, 4 runs (100 to 103 atoms): 480 to 881 s each on 16 vCPUs (AMD EPYC, Intel Xeon).", "r²SCAN+rVV10 elastic constants in VASP, 6 runs (100 to 105 atoms): 691 to 967 s each on 16 vCPUs (AMD EPYC, Intel Xeon).", "HSE06 levels in VASP, 4 runs (100 to 103 atoms): 180 to 360 s each on 16 vCPUs (AMD EPYC, Intel Xeon).", "r²SCAN optical spectrum in VASP, 4 runs (100 to 103 atoms): 460 to 747 s each on 16 vCPUs (AMD EPYC, Intel Xeon)."]}